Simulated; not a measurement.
{"formula": "Y3CuSnS7", "space_group": "P6_3", "property": "band gap under pressure", "method": {"name": "r²SCAN, from cells of slightly less and more volume with the shape and atoms relaxed, at 0 K", "program": "dft", "known_error": "In our tests of r²SCAN on nine mostly stiff crystals without moments, the gap's dE/d ln V was on average 1.0 eV from the measured one and its dE/dP 7 meV per GPa, though a soft crystal's error per GPa can be many times that."}, "notes": ["The slopes leave out spin–orbit coupling, which can change them.", "The remaining notes are on the crystal's structure and ground state.", "r²SCAN puts Cu's and Ag's filled d levels too high, so such a compound's gap is typically 0.6 to 1.1 eV too narrow, and can close."], "structure": {"cell": {"a": 9.736, "c": 6.259}, "sites": [["Y", "6c", 0.1526, 0.3602, 0], ["Cu", "2a", 0, 0, 0.3847], ["Sn", "2b", "1/3", "2/3", 0.5648], ["S", "2b", "1/3", "2/3", 0.184], ["S", "6c", 0.0831, 0.5612, 0.7449], ["S", "6c", 0.1161, 0.2607, 0.4173]], "relaxed_in": "r²SCAN", "starting_structure": "a calculated one from the Materials Project"}, "values": {"gap_slope_with_pressure_meV_per_GPa": 27.8, "gap_slope_with_log_volume_eV": -1.76, "least_direct_gap_slope_with_log_volume_eV": -1.77, "hydrostatic_bulk_modulus_GPa": 63.2}, "ground_state": {"method": "r²SCAN", "program": "dft", "energy_above_hull_meV_per_atom": 15, "band_gap_eV": 1.84, "band_gap_with_spin_orbit_eV": 1.82, "magnetic_order": "none"}, "notes_on_the_results": {"notes": ["With 2% less and more volume (steps of 0.02 in ln V), and the shape and atoms relaxed, the pressure changes by +1.31 and −1.22 GPa, which is a bulk modulus of 63.2 GPa. Each 1% of volume changes a by 0.26% and c by 0.49%.", "The r²SCAN gap changes by +35 meV when squeezed and by −35 meV when stretched, so dE/d ln V is −1.76 eV and dE/dP is 27.8 meV per GPa.", "The gap stays direct, so the least direct gap has nearly the same slope."]}, "run_times": {"this_property": ["r²SCAN relaxation in a fixed cell, 7 runs (24 atoms, 96 k-points): from 17 s (1 step) to 39 s (5 steps) on 16 vCPUs (AMD EPYC), summing to 3.0 min.", "r²SCAN single point with band energies, 3 runs (24 atoms, 36 k-points, bands at 33 k-points): 16 to 19 s each on 16 vCPUs (AMD EPYC), summing to 53 s.", "Together these used 63 vCPU-minutes."]}}